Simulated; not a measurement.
{"film": "amorphous InGaZnO₄ (cooled at 270 K/ps)", "defect": "an oxygen vacancy", "method": "Plane-wave PAW DFT in VASP 6.6.1, with the potentials In_d, Ga_d_GW, Zn, O and H, at 450 eV, in a periodic amorphous cell of about 72 metal atoms, made self-consistent at the one k-point (¼, ¼, ¼). Each run begins with a rough one in PBEsol, which in a charged cell gives a BRMIX warning, as it starts from neutral atoms. Every run is a single point at a structure that r²SCAN relaxed in our DFT code, in a cell that a learned potential had quenched. A defect's structure is a minimum from a search about one site. It needn't be the lowest there, nor its charge the stable one. The cell has one defect for about 100 O, and a uniform background cancels any charge. Its O are matched to the perfect film's by the least movement, which also names any vacant site, and a distance from the defect is from the nearest of that site and its H. The O K edge is the absorption of X-rays by one O's 1s electron, in the dipole approximation, as the mean of three polarisations. The cell is made self-consistent, without spin, with a whole 1s electron or half of one taken from that O and from the cell, in the meta-GGA r²SCAN or LAK. With that density held, the empty levels are found at four special k-points. A line's energy is its level, plus the cost in total energy of the whole hole in the same functional, plus one constant for each method, which puts crystalline ZnO's highest peak at 537.6 eV, the median of seven published spectra, which span 1.1 eV. Lines are Gaussians, 1 eV wide at half height, and there are no vibrations or excitations of a second electron. Everything is for 528 to 548 eV. The edge is where the cross-section first reaches 0.25 Mb, the mean energy is weighted by it, and a peak is a maximum that stands out by 3% of the highest. An initial-state shift is the depth of r²SCAN's 1s level with no hole, less the mean in the perfect cell. For that, the levels of the half of the atoms that lie furthest from the defect are aligned with the perfect cell's. The O is the hydroxyl's, or at a vacancy the one within 4 Å whose level the vacancy changes most, up or down. It's compared with the O at the same site of the perfect film. A film's spectrum would be the mean over all its O. In, Ga and Zn count as bonded to O within 2.65, 2.35 and 2.5 Å, and to H within 2.45, 2.2 and 2.25, and H to O within 1.3.", "film's_making": "The film is modelled by 8 cubic, periodic and stoichiometric cells of 168 atoms, with no surface and no hydrogen of their own. A learned potential cooled each from a melt, at 270 K/ps from 1,900 to 700 K, at no pressure. r²SCAN relaxed the cells to zero pressure, though a cube keeps a shear stress of about 1 GPa, and aged them: it put a vacancy (neutral, and +2) or a proton at each O, or a hydride beside each metal atom, relaxed, undid that and relaxed again, and kept any form that was over 0.04 eV lower with no O–O or metal–metal bond. A wider search can still find lower ones. A sputtered or ALD film isn't made so, and its structure may differ.", "known_errors": "At three sites in r²SCAN with a whole hole, a 3×3×3 mesh in place of the four k-points changed the cross-section by 1% on average, and moved the edge and peaks by at most 0.1 eV, though a faint peak can come or go. No larger cell was tried, and no second code has repeated a spectrum.", "lab_check": "Six measured peaks of crystalline β-Ga₂O₃, In₂O₃ and Mg(OH)₂ were compared with our nearest ones. On the scale that we had fixed beforehand, from the highest peaks of ZnO and MgO, r²SCAN's with a whole hole were 1.0 eV off on average, or 30% of the peaks' spacing, which misses our bar of 15%. That matched different peaks of MgO, so after seeing the spectra we set the scale here on ZnO alone. On it the miss is 0.5 eV (15%) with a whole hole in either functional, which is no fresh test. Half a hole does as well on the oxides, but gives no separate first peak in the hydroxide. The heights weren't checked, and we found no measured spectrum of a film like these or of a defect.", "series": "O K edges: oxygen vacancies in amorphous InGaZnO₄ (cooled at 270 K/ps)", "cell": {"name": "cell 2, site 153", "atoms_with_no_defect": "In24 Ga24 Zn24 O96", "side_Å": 13.05, "film's_density_g/cm³": 5.75}, "charge": "0", "metals_about_the_vacant_site_in_the_perfect_film": "InGaZn2", "atoms_within_4_Å_of_the_defect_or_described_below,_by_their_numbers_in_this_cell,_xyz_in_Å": "the vacant site: 0.00 0.00 0.00; Ga 37: 1.25 0.37 -0.64; Zn 65: -0.23 -1.68 -0.65; In 5: -0.93 1.74 1.09; O 123: 0.88 2.08 0.09; O 129: -1.84 -0.36 1.79; Zn 54: -0.12 -0.91 2.48; O 139: -2.10 -1.42 -1.42; O 116: 1.22 0.74 -2.55; O 103: 1.73 -0.94 2.31; O 162: 0.08 1.20 2.99; O 72: 3.13 0.57 -0.65; Ga 27: -3.09 0.15 -1.44; O 140: -2.07 1.31 -2.39; O 161: 0.49 -2.40 -2.39; O 73: -1.03 -3.32 0.34; O 152: -2.00 3.12 -0.25; In 23: -2.59 -2.40 1.55; Zn 55: 1.49 -1.09 -3.41", "about_this_form": ["This form is a minimum in r²SCAN, but not in HSE06. Relaxing it in HSE06 in our DFT code led to another structure, with a move of 0.6 Å and a formation energy about 0.1 eV lower. All values here, HSE06's included, are at r²SCAN's structure.", "The film doesn't go back once this defect is undone, so its changes include a lasting rearrangement."], "O": "atom 129", "is": "the most changed O within 4 Å", "neighbours_(and_how_many_O_each_metal_has)": "Zn at 1.93 Å (4 O), Zn at 2.05 Å (4 O), In at 2.18 Å (6 O), In at 2.39 Å (6 O)", "from_the_defect_Å": 2.59, "in_the_perfect_film": "Zn at 1.85 Å (4 O), Zn at 1.92 Å (4 O), In at 2.08 Å (6 O)", "moved_from_there_Å": 0.38, "initial-state_shift_in_r²SCAN_eV": 0.08, "of_which_the_change_from_the_perfect_film_eV": 0.61, "absorption_in_the_perfect_film": {"cross-section_in_Mb_at_every_0.5_eV_from_528_eV": {"r²SCAN, whole hole": "0.00 0.00 0.00 0.00 0.01 0.04 0.11 0.24 0.42 0.68 0.90 0.88 0.77 0.73 0.71 0.69 0.63 0.64 0.73 0.75 0.73 0.70 0.62 0.51 0.41 0.37 0.38 0.43 0.47 0.46 0.43 0.46 0.50 0.50 0.49 0.46 0.43 0.40 0.39 0.38 0.38", "r²SCAN, half a hole": "0.00 0.00 0.00 0.01 0.03 0.08 0.16 0.27 0.43 0.65 0.78 0.82 0.86 0.81 0.85 0.85 0.73 0.75 0.84 0.90 0.91 0.85 0.75 0.61 0.50 0.47 0.50 0.54 0.55 0.50 0.51 0.56 0.59 0.60 0.58 0.55 0.50 0.46 0.45 0.45 0.45", "LAK, whole hole": "0.00 0.00 0.00 0.00 0.02 0.06 0.13 0.27 0.47 0.73 0.89 0.81 0.72 0.70 0.68 0.64 0.60 0.62 0.69 0.71 0.71 0.69 0.62 0.50 0.39 0.36 0.36 0.41 0.45 0.43 0.41 0.45 0.49 0.50 0.48 0.45 0.42 0.39 0.38 0.38 0.38"}, "peaks_in_eV_(and_Mb)": {"r²SCAN, whole hole": "533.2 (0.92), 537.3 (0.75), 542.1 (0.48), 544.1 (0.51)", "r²SCAN, half a hole": "533.9 (0.86), 535.2 (0.87), 537.7 (0.92), 541.8 (0.55), 544.4 (0.60)", "LAK, whole hole": "533.0 (0.89), 537.5 (0.71), 542.1 (0.45), 544.3 (0.50)"}, "edge_eV": {"r²SCAN, whole hole": 531.55, "r²SCAN, half a hole": 531.42, "LAK, whole hole": 531.43}, "mean_energy_eV": {"r²SCAN, whole hole": 538.74, "r²SCAN, half a hole": 538.91, "LAK, whole hole": 538.68}}, "absorption_with_the_defect": {"cross-section_in_Mb_at_every_0.5_eV_from_528_eV": {"r²SCAN, whole hole": "0.00 0.00 0.00 0.00 0.01 0.03 0.13 0.39 0.69 0.88 0.97 0.89 0.79 0.73 0.68 0.58 0.49 0.47 0.57 0.67 0.71 0.71 0.65 0.56 0.47 0.48 0.55 0.56 0.52 0.46 0.43 0.40 0.38 0.37 0.37 0.38 0.36 0.35 0.40 0.41 0.40", "r²SCAN, half a hole": "0.00 0.00 0.00 0.01 0.03 0.09 0.25 0.53 0.75 0.87 0.94 0.98 0.96 0.87 0.80 0.69 0.56 0.59 0.71 0.81 0.84 0.81 0.76 0.63 0.57 0.63 0.72 0.69 0.60 0.56 0.51 0.46 0.44 0.44 0.45 0.43 0.40 0.44 0.46 0.46 0.46", "LAK, whole hole": "0.00 0.00 0.00 0.00 0.01 0.04 0.18 0.46 0.72 0.87 0.92 0.82 0.74 0.71 0.64 0.53 0.46 0.46 0.56 0.65 0.68 0.68 0.62 0.52 0.45 0.48 0.55 0.56 0.51 0.46 0.42 0.38 0.36 0.36 0.37 0.38 0.36 0.35 0.39 0.40 0.39"}, "peaks_in_eV_(and_Mb)": {"r²SCAN, whole hole": "533.0 (0.97), 538.3 (0.71), 541.4 (0.57)", "r²SCAN, half a hole": "533.7 (0.99), 537.9 (0.84), 541.1 (0.73)", "LAK, whole hole": "532.9 (0.92), 538.2 (0.69), 541.3 (0.57)"}, "edge_eV": {"r²SCAN, whole hole": 531.26, "r²SCAN, half a hole": 531.01, "LAK, whole hole": 531.15}, "mean_energy_eV": {"r²SCAN, whole hole": 538.45, "r²SCAN, half a hole": 538.49, "LAK, whole hole": 538.42}}, "change_from_the_perfect_film_eV": {"edge": {"r²SCAN, whole hole": -0.28, "r²SCAN, half a hole": -0.41, "LAK, whole hole": -0.28}, "mean energy": {"r²SCAN, whole hole": -0.29, "r²SCAN, half a hole": -0.42, "LAK, whole hole": -0.27}}, "run_times": ["r²SCAN ground state, with core levels and field gradients, in VASP, 2 runs (167 to 168 atoms): 648 to 799 s each on 16 vCPUs (AMD EPYC).", "r²SCAN single point with a core hole, and its absorption at that density, in VASP, 2 runs (167 to 168 atoms): 2,171 to 2,600 s each on 16 vCPUs (AMD EPYC).", "r²SCAN single point with half a core hole, and its absorption at that density, in VASP, 2 runs (167 to 168 atoms): 1,938 to 2,980 s each on 16 vCPUs (Intel Xeon).", "LAK single point with a core hole, and its absorption at that density, in VASP, 2 runs (167 to 168 atoms): 2,760 to 2,783 s each on 16 vCPUs (AMD EPYC, Intel Xeon).", "LAK ground state, with core levels and field gradients, in VASP, 2 runs (167 to 168 atoms): 668 to 852 s each on 16 vCPUs (Intel Xeon)."]}